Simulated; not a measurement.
{"formula": "Tl3Pb2UTe6", "space_group": "C2/m", "property": "electric field gradients and quadrupole couplings", "method": {"name": "r²SCAN+rVV10", "program": "dft", "known_error": "In our tests on 74 crystals, none a known magnet or with a U, 83 quadrupole couplings lay typically 10% from the measured ones, but small ones can be far off, and in four salts with nearly degenerate d orbitals Fe's Mössbauer splittings were mostly 1.6 to 3 times too large."}, "notes": ["The gradients are for atoms at rest. Vzz is the tensor's principal value of largest size. A site's number counts its element's sites in the structure's order.", "Spin–orbit coupling is left out, which can move the gradients at and beside Tl, Pb, U and Te. In our tests it moved some heavy elements' by next to nothing, and Bi's in Bi₂Se₃ by over half.", "We haven't compared a gradient at Tl1, Tl2 and Pb with measurement, so the known error doesn't cover it.", "The gradients are those of the magnetic state, whose order, uneven filling of the orbitals or slight distortion can give a site a gradient or an asymmetry that the structure's symmetry forbids. Where it makes a site's atoms differ, the largest is given.", "The remaining notes are on the crystal's structure and ground state.", "A partly filled 5f shell has several states in r²SCAN, and a calculation can end in one that is up to 0.1 eV per atom above the lowest, with another gap and another ranking of the magnetic orders.", "The ground state's moments on uranium are the spins alone, without the orbital moments that spin–orbit coupling brings. The real moments on uranium, and their order, may be quite different, or they may vanish.", "With moments on an open 5f shell, the gap in r²SCAN+rVV10 was typically one to two thirds of HSE06's in our tests, both without spin–orbit coupling, which may narrow them.", "r²SCAN+rVV10 can choose the wrong magnetic order, or give one to a crystal that really has none."], "caution": "The crystal's structure or ground state is in some doubt; see the notes after the results.", "structure": {"cell": {"a": 7.933, "b": 13.613, "c": 8.252, "beta": 108.35}, "sites": [["Tl", "2a", 0, 0, 0], ["Tl", "4g", 0, 0.3269, 0], ["Pb", "4h", 0, 0.1652, 0.5], ["U", "2d", 0, 0.5, 0.5], ["Te", "4i", 0.2678, 0, 0.7299], ["Te", "8j", 0.2283, 0.3441, 0.7198]], "relaxed_in": "r²SCAN+rVV10", "starting_structure": "a calculated one from the Alexandria database"}, "values": {"sites": {"Tl1": {"Vzz_1e21_V_per_m2": 10.6, "asymmetry": 0.3}, "Tl2": {"Vzz_1e21_V_per_m2": -4.81, "asymmetry": 0.24}, "Pb": {"Vzz_1e21_V_per_m2": -3.34, "asymmetry": 0.7, "Vzz_axis": "along c"}, "U": {"Vzz_1e21_V_per_m2": null}, "Te1": {"Vzz_1e21_V_per_m2": -8.7, "asymmetry": 0.28}, "Te2": {"Vzz_1e21_V_per_m2": -8.46, "asymmetry": 0.09}}}, "ground_state": {"method": "r²SCAN+rVV10", "program": "dft", "energy_above_hull_meV_per_atom": 0, "magnetic_order": "antiferromagnetic"}, "notes_on_the_results": {"notes": ["In 10²¹ V/m², Vzz comes out as +3.59 (asymmetry 0.48) at U. That isn't given as a value, since the f shell may be partly filled, and this calculation can't be relied on for which of its orbitals are filled.", "By Löwdin's projections, Pb's p orbital along the axis of Vzz holds 0.60 electrons, and the two across it 0.58 each on average. These counts move charge from anions to cations, so they compare only between sites with like neighbours, and to about 0.03 electron. In our tests an imbalance of under 0.2 electron followed the gradient poorly.", "The remaining notes are on the crystal's structure and ground state.", "The ground state's band edges weren't searched for again with spin–orbit coupling, so its gap with that may be too wide."]}, "run_times": {"this_property": ["r²SCAN+rVV10 single point with electric field gradients (24 atoms, 50 k-points, spin-polarised): 4.5 min on 16 vCPUs (Intel Xeon).", "r²SCAN+rVV10 single point (24 atoms, 50 k-points, spin-polarised): 4.6 min on 16 vCPUs (Intel Xeon).", "Together these used 2.4 vCPU-hours."]}}